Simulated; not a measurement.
{"formula": "SrMg2Au3", "space_group": "Cmcm", "property": "plasma frequency and Fermi velocity", "method": {"name": "r²SCAN", "program": "The DFT code and BoltzTraP2 26.3.1", "known_error": "In our tests on 28 metals, its plasma frequencies missed the measured ones by 13% in the median and were mostly too high, most of all in the magnets Fe and FeSn, at 1.7 and 2.6 times the measured."}, "notes": ["BoltzTraP2 interpolated the bands from 2253 irreducible k-points. The sums over the Fermi surface are at 300 K, without spin–orbit coupling. The plasma frequency is Drude's, unscreened. All electrons are taken to have one mean free path λ, which isn't calculated. Correlations that make electrons heavier are left out."], "values": {"plasma_frequency_eV": 4.42, "rms_fermi_velocity_1e5_m_per_s": 6.71, "resistivity_times_mean_free_path_1e-16_ohm_m2": 17.9, "lowest_plasma_frequency_eV": 4.17, "highest_plasma_frequency_eV": 4.86, "resistivity_times_mean_free_path_along_best_axis_1e-16_ohm_m2": 15.1, "resistivity_times_mean_free_path_along_worst_axis_1e-16_ohm_m2": 19.9}, "structure": {"cell": {"a": 11.224, "b": 8.264, "c": 5.897}, "sites": [["Sr", "4c", 0, 0.1715, 0.25], ["Mg", "8e", 0.2955, 0, 0], ["Au", "4c", 0, 0.5557, 0.25], ["Au", "8g", 0.1615, 0.8048, 0.25]], "relaxed_in": "r²SCAN", "starting_structure": "a calculated one from the Alexandria database"}, "ground_state": {"method": "r²SCAN", "program": "dft", "energy_above_hull_meV_per_atom": 60, "magnetic_order": "none"}, "notes_on_the_results": {"notes": ["The plasma frequency is 4.86 eV along b, 4.20 along c and 4.17 along a, with a root mean square of 4.42. On their own k-mesh, these sums have 0.38 states per eV and atom at the Fermi level.", "The resistivity times λ is 15.1 × 10⁻¹⁶ Ω m² along b, 19.8 along a and 19.9 along c, with a harmonic mean of 17.9."]}, "run_times": {"this_property": ["r²SCAN single point with band energies, 11 runs (12 atoms, 180 k-points): from 12 s (bands at 58 k-points) to 45 s (bands at 751 k-points) on 16 vCPUs, summing to 5.2 min.", "BoltzTraP2, band interpolation and Boltzmann transport, 5 runs (12 atoms, 6 bands): from 4 s (58 irreducible k-points) to 22 s (2,253 irreducible k-points) on 4 vCPUs (AMD EPYC), summing to 46 s.", "Together these used 85 vCPU-minutes."]}}